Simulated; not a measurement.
{"material": "amorphous Si₃₂Ge₂₅Se₄₃", "nominal_atomic_percent": {"Ge": 25.0, "Se": 43.0, "Si": 32.0}, "how_its_cells_were_made": "A learned potential (a NEP) cooled 6 melts of about 100 atoms (starting temperature 1200 K) at 0.7 K/ps, under 0.3 GPa, and another, PET-MAD, annealed them. VASP, in r²SCAN+rVV10 without spin, then relaxed each glass's atoms and volume at 0 K. The melts were cooled under a load, which was chosen to bring six trial glasses near their measured densities. So fast a quench leaves more disorder than a real glass has, and the composition may really crystallise or unmix.", "cells": 6, "density": {"method": "The volume that VASP's r²SCAN+rVV10 gave after the learned potential's quench.", "known_error": "It was about 4% under the measured density in 32 chalcogenide glasses and films.", "g_per_cm3": 3.9}, "thermal_conductivity": {"method": "Calculated by the harmonic theory of Allen and Feldman, in r²SCAN+rVV10 without spin, by our plane-wave PAW DFT code. That relaxed each cell's atoms again at its volume, to 0.003 eV/Å, and found its force constants by perturbation theory, at 300 eV and Γ. They were interpolated to 4×4×4 wavevectors, with the long-ranged forces of the Born charges. A mode's diffusivity sums its couplings to the others by the heat flux, and we gave that sum's delta function a Gaussian's standard deviation of 0.53 to 0.57 meV, which is four spacings of the lower half of the modes. The modes have Bose–Einstein statistics, and the structure is frozen at every temperature. Anharmonicity, the long free paths of sound waves, any electrons' heat and a film's interfaces are left out.", "known_error": "It usually reads low, and it failed its check on changes. For about 35 chalcogenide glasses and films at room temperature, it gave a median of about 0.75 of the measured value, and 0.6 to 1.15 for eight in ten. Most bulk selenides read about 0.7, as did Ge₂Sb₂Te₅, the best-measured film, while one laboratory's films and two Te-rich glasses mostly read high. It followed the changes among bulk Ge–Ga–Se glasses, but among like tellurides it did worse than assuming none. Other temperatures are unchecked, and many such glasses soften or crystallise below 600 K.", "numerical_tests": "In tests on about ten chalcogenide cells, another k-point moved the value at 300 K by up to 4%, and the recommended 500 eV by about 1% at most. Leaving out the Born charges' forces lowered it by 2 to 6%. VASP's force constants, with our own sum, gave 7% more in one cell. Twice the atoms moved GeSe₂'s by −1 ± 3%.", "at_300_k_w_per_m_k": 0.212, "its_standard_error_over_the_cells": 0.002, "by_cell_at_300_k_w_per_m_k": {"1": 0.21, "2": 0.206, "3": 0.216, "4": 0.21, "5": 0.21, "6": 0.22}, "thermal_diffusivity_at_300_k_mm2_per_s": 0.148, "by_temperature_w_per_m_k": {"100 K": 0.177, "150 K": 0.195, "200 K": 0.204, "250 K": 0.209, "300 K": 0.212, "400 K": 0.215, "500 K": 0.217, "600 K": 0.218}}, "minimum_thermal_conductivity": {"method": "Cahill and Pohl's formula, for comparison, with the speeds of sound from Voigt's averages of VASP's r²SCAN+rVV10 elastic constants. For those a learned potential proposed how the ions follow a strain.", "known_error": "It reads high. For about 35 chalcogenides, the value at 300 K was a median 1.3 times the measured one, and 1.1 to 2.1 for eight in ten. Such cells' Young's moduli average about 14% under the measured ones, so the speeds are probably a little low.", "longitudinal_and_transverse_speeds_km_per_s": [3.51, 2.01], "at_300_k_w_per_m_k": 0.46, "at_high_temperature_w_per_m_k": 0.48}, "thermodynamics": {"method": "Our harmonic sums over the same r²SCAN+rVV10 modes of our DFT code, at constant volume.", "known_error": "They weren't checked against measurements. They leave out anharmonicity, expansion, the glass transition and the configurational entropy.", "heat_capacity_j_per_g_k": {"100 K": 0.228, "150 K": 0.29, "200 K": 0.328, "250 K": 0.351, "300 K": 0.366, "400 K": 0.383, "500 K": 0.392, "600 K": 0.396}, "vibrational_entropy_at_300_k_j_per_k_and_mole_of_atoms": 32.9, "zero_point_energy_mev_per_atom": 38.8}, "vibrations": {"method": "Our sums over the same harmonic r²SCAN+rVV10 modes and Allen–Feldman diffusivities of our DFT code, with the cells pooled. A participation ratio is 1 where all atoms share a mode's energy equally.", "known_error": "They weren't checked against measurements. In four cells of various glasses, VASP's wavenumbers agreed within about 5 cm⁻¹ (root mean square). So small a cell describes the lowest band poorly, and overstates a localised mode's participation ratio.", "columns": ["per cent of the modes", "their mean diffusivity in mm²/s", "per cent of the conductivity at 300 K", "their mean participation ratio at Γ", "per cent of the infrared intensity at Γ, by the Born charges of every cell"], "by_wavenumber_per_cm": {"0 to 50": [7.8, 0.437, 25.7, 0.28, 0.9], "50 to 100": [20.9, 0.245, 38.0, 0.38, 4.2], "100 to 150": [17.9, 0.153, 20.0, 0.4, 5.0], "150 to 200": [9.8, 0.098, 6.8, 0.28, 7.1], "200 to 250": [9.9, 0.051, 3.4, 0.19, 8.3], "250 to 300": [6.5, 0.029, 1.3, 0.13, 8.0], "300 to 350": [3.8, 0.017, 0.4, 0.08, 8.5], "350 to 400": [8.5, 0.044, 2.1, 0.11, 29.8], "400 to 450": [8.6, 0.038, 1.7, 0.1, 19.2], "450 to 500": [5.2, 0.019, 0.5, 0.07, 7.9], "500 to 550": [1.0, 0.002, 0.0, 0.03, 1.0]}}, "dielectric_response": {"method": "Perturbation theory in r²SCAN+rVV10 by our DFT code, on one shifted k-point, with the ions' part from the harmonic modes at Γ. One soft mode can dominate that part in a cell, so these are medians over every cell.", "known_error": "These weren't checked against measurements, and defect levels in a quenched cell's gap can inflate them. In 99 chalcogenide cells the electronic constant was a median 6% above that of a method in VASP, and the static one 9%. In cells 2, 3, 4, 5 and 6, the program warned that the k-points may be too few for this response.", "electronic_dielectric_constant": 9.18, "static_dielectric_constant": 12.6, "mean_born_charges_e": {"Ge": 0.9, "Se": -1.58, "Si": 1.42}}, "run_times": ["r²SCAN+rVV10 relaxation, perturbation theory with a field and Allen–Feldman sums in our DFT code, 6 runs (100 atoms): 693 to 851 s each on 16 vCPUs (AMD EPYC)."]}